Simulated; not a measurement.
{"formula": "Mn2FeAl", "space_group": "Imm2", "property": "magnetocrystalline anisotropy and orbital moments", "method": {"name": "r²SCAN with spin–orbit coupling, in the projected form, by second variation, summed by tetrahedra", "program": "dft", "known_error": "On 20 ferromagnetic metals in our tests, given their measured structures and orders, it had the measured easy direction for 16 and the anisotropy constant within a factor of two for 10, but another order can reverse its sign. r²SCAN has no unique form for spins that can tilt. On 60 random magnets with small cells, in the DFT code but with smearing, older PAW data and coarser k-meshes, the spin–orbit part in its multicollinear form, which we trust less, differed from the projected form's by a median of 21%, and had the other sign for 6. In the projected form, second variation came within 10% of self-consistent runs for 56 of the 58 of those that had both."}, "notes": ["The remaining notes are on the crystal's structure and ground state.", "r²SCAN puts the magnetic metals Cr, Fe and Co too low in energy beside many of their compounds, so one that has been made can seem unstable, most of all where that element is among its competing phases.", "r²SCAN can give a metal moments that are too large, or that the real one lacks, and can choose the wrong order.", "r²SCAN's large moments on Mn made several metals' volumes over 5% too large in our tests."], "structure": {"cell": {"a": 3.42, "b": 3.987, "c": 7.6}, "sites": [["Mn", "2a", 0, 0, 0], ["Mn", "2b", 0, 0.5, 0.2493], ["Fe", "2a", 0, 0, 0.5086], ["Al", "2b", 0, 0.5, 0.7543]], "relaxed_in": "r²SCAN", "starting_structure": "a calculated one from the Alexandria database"}, "values": {"anisotropy_constant_MJ_per_m3": 0.32, "anisotropy_energy_meV_per_magnetic_atom": 0.034, "easy_axis": "b", "hard_axis": "c", "direction_is_clear_of_the_k_point_error": true, "orbital_moments_μB": {"spins along b": {"Mn1": 0.01, "Mn2": 0.013, "Fe": 0.041}, "spins along a": {"Mn1": 0.012, "Mn2": 0.011, "Fe": 0.04}}}, "ground_state": {"method": "r²SCAN", "program": "dft", "energy_above_hull_meV_per_atom": 25, "magnetic_order": "antiferromagnetic"}, "notes_on_the_results": {"notes": ["In the calculated order, spins are parallel out to 2.50 Å, and opposed in all of the Mn1–Mn2 pairs at 2.56 Å and in none of the Fe–Mn1 pairs at 2.63 Å. An element's sites are numbered as they come in the structure. The real crystal's pattern can be another.", "Spin–orbit coupling is added to the collinear state by second variation. In r²SCAN the spin moments within atomic spheres are Mn1 ±3.23, Mn2 ±3.19, Fe ±2.25, Al ±0.06 μB. The magnetic atoms are taken to be those of Mn1, Mn2 and Fe.", "The easiest direction is b. Spins along a cost 0.0340 meV per magnetic atom more, and along c, the hardest, 0.0780. The barrier between the first two is K = 0.315 MJ/m³, to within about 0.019 from the k-points and how they are summed.", "In meV per magnetic atom, the energy along a less that along b is made of +0.0190 from spin–orbit coupling in second variation with smearing, +0.0009 from removing the smearing and +0.0141 from the dipolar fields between the atoms (without a sample's shape). Half the change in each element's spin–orbit energy is Mn −0.0063, Fe +0.0249, Al −0.0002. That splits what two elements cause together equally between them, and would add up to the first part if second order were exact.", "Orbital moments are means over a site's atoms, projected on orthogonalised (Löwdin) atomic orbitals, in second variation, and positive where parallel to the atom's spin.", "The dipolar part is summed over the spin density of the run without spin–orbit coupling. It leaves out each atom's field on itself, taking an atom to be all the points that lie nearest to it. With touching spheres as the atoms, it would be +0.0156 meV per magnetic atom, in place of +0.0141.", "In its projected form, r²SCAN sees the spin density only along the direction that is being tested, so a tilt of the spins away from that direction has no exchange field.", "The finest k-mesh has 3,920 points. The directions' energies are summed on it by tetrahedra, which have no smearing but converge more slowly with the k-mesh. The density, the spin and orbital moments and the elements' shares have a Gaussian smearing of 0.1 eV. The PAW data and the cutoff, of 561 eV, are the defaults of the DFT code.", "The anisotropy is for 0 K, and includes the dipolar energy. We haven't tested the orbital moments against measurements. The anisotropy belongs to the distorted crystal, and can be quite different in space group F-43m, with which the relaxation began.", "The remaining notes are on the crystal's structure and ground state.", "The crystal's relaxation began in space group F-43m with 4 atoms in the primitive cell, and didn't keep that symmetry."]}, "run_times": {"this_property": ["r²SCAN single point (8 atoms, 490 k-points, spin-polarised): 27 s on 4 vCPUs (Intel Xeon).", "NumPy and SciPy, dipolar sum over the spin density: 3 s on 4 vCPUs (Intel Xeon).", "r²SCAN single point with force-theorem magnetic anisotropy, continued from the converged state (8 atoms, 490 k-points, 3,920-point k-mesh for the non-self-consistent bands, spin-polarised): 7.7 min on 4 vCPUs (Intel Xeon).", "Together these used 33 vCPU-minutes."]}}